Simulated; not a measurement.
{"molecule": "MoF3Cl", "what": "The cross section and rate for the ionisation of chlorotrifluoromolybdenum by electrons, with its polarisability, in the gas", "formula": "ClF3Mo", "about": "Each species is calculated as one molecule in vacuum, in its lowest form found. Molecules are chosen to fill series, and some have never been made.", "series": ["The ions of MF3Cl, in the gas", "The ions of MoF3X, in the gas", "The ions of MoFₙCl, in the gas", "The ions of MoF₄₋ₙClₙ, in the gas", "The ions of MoF3Clₙ, in the gas"], "method": {"structure": "The lowest form found of the neutral, a triplet, from starts that the learned potential OrbMol-v2 proposed. It was relaxed in ωB97X-D3(BJ), in PySCF.", "cross_section": "The binary-encounter-Bethe (BEB) model of Kim and Rudd (Phys. Rev. A 50, 3954), a formula with no fitted constant, on the binding and kinetic energies of Hartree–Fock orbitals from PySCF 2.15.1. Those are in def2-TZVP. The level with the largest share (75%) of the orbital that ωB97X-D3(BJ)'s ion lacks is moved to ωB97M-V's vertical ionisation energy, as is any that lies above that, and the others keep Hartree–Fock's energies, which are often too deep. The rates depend strongly on those levels, so they're rougher than the peak. It's the total over all the ions that a collision gives, but leaves out excitation followed by autoionisation. Orbitals of like energies are listed together. Atoms beyond Ne have that basis uncontracted, and SBKJC core potentials, after Huo and Kim (Chem. Phys. Lett. 319, 576). Ionisation from those cores is left out.", "on_G₀W₀'s_levels": "The same sum, on ωB97X-D3(BJ)'s orbitals in that basis, with their binding energies from PySCF's G₀W₀ (density-fitted, by analytic continuation), and with no level moved. Each estimates a band of the photoelectron spectrum, without spin–orbit coupling, though beyond about 20 eV a real band often breaks up into satellites. Levels that DFT puts deeper than 40 eV only keep DFT's energies, and are marked so. A level's make-up is Löwdin's, in the free atoms' orbitals. Each spin has levels of its own, which only roughly stand for the ion's multiplets.", "dipole_and_polarisability": "ωB97M-V without its VV10 term, in PySCF, with all electrons in x2c-TZVPPall and diffuse functions. The polarisability is the electronic part alone, from the dipole in small static fields."}, "checks_against_measurements": ["On 1 measured peak cross section of a transition metal's compound, BEB on Hartree–Fock's levels is off by 0.30 Å² (2.0%), but that is too few to judge. BEB on G₀W₀'s levels is off by 9.7%.", "The rates, and the cross sections away from the peak, aren't checked.", "On 23 measured first photoelectron bands of transition metals' compounds (mostly closed shells), G₀W₀ is off by a mean of 0.25 eV (2.6%) and at most 0.7 eV, which passes the limit of 5% that was set beforehand. Their deeper levels aren't checked.", "On 16 measured polarisabilities (of hydrides, halides, three metallocenes and OsO4), ωB97M-V is off by a mean of 0.31 Å³ (3.6%), which passes the limit of 6% that was set beforehand, as do its trends. It had no case like this one, so this counts as unchecked."], "doubts": ["Some of these results are doubtful; see the notes after them."], "vertical_ionisation_energy_eV": {"ωB97M-V": 9.8, "PBE0-D3(BJ)": 9.69, "r²SCAN-D4": 9.3, "B2GP-PLYP-D3(BJ)": 9.51, "CCSD(T)": 9.62}, "Hartree–Fock_orbitals_[binding_eV,kinetic_eV,electrons]": [[12.4, 50.0, 2, "moved to the ionisation energy"], [13.4, 24.7, 2], [14.8, 54.1, 2], [15.0, 28.2, 2], [17.9, 82.2, 4], [18.4, 81.8, 5], [18.7, 82.9, 1], [19.4, 79.2, 6], [20.2, 69.6, 2], [29.9, 15.9, 2], [42.7, 106.6, 5], [43.2, 106.1, 1], [53.5, 51.3, 3], [57.4, 50.6, 3], [85.2, 33.2, 1], [88.3, 32.9, 1], [716.0, 1013.4, 6]], "BEB_cross_section_Å²": {"10 eV": 0.0202, "12 eV": 0.234, "15 eV": 0.66, "20 eV": 2.01, "30 eV": 4.95, "50 eV": 7.87, "70 eV": 8.96, "100 eV": 9.33, "200 eV": 8.22, "500 eV": 5.26, "1000 eV": 3.31}, "its_peak": {"eV": 100, "Å²": 9.33}, "BEB_rate_coefficient_for_Maxwellian_electrons_m³_per_s": {"kT = 2 eV": {"value": 1.3e-16, "with_the_methods'_highest_and_lowest_ionisation_energies": [1.3e-16, 1.6e-16]}, "kT = 3 eV": {"value": 1.1e-15, "with_the_methods'_highest_and_lowest_ionisation_energies": [1.1e-15, 1.3e-15]}, "kT = 5 eV": {"value": 7.9e-15, "with_the_methods'_highest_and_lowest_ionisation_energies": [7.9e-15, 8.6e-15]}, "kT = 10 eV": {"value": 4.9e-14, "with_the_methods'_highest_and_lowest_ionisation_energies": [4.9e-14, 5.1e-14]}}, "on_G₀W₀'s_levels": {"G₀W₀_levels_[binding_eV,kinetic_eV,electrons,make-up]": [[9.8, 67.4, 2, "55% Mo 4d, 23% Cl 3p"], [12.5, 27.9, 2, "89% Cl 3p"], [13.0, 36.1, 2, "73% Cl 3p"], [14.0, 30.4, 2, "78% Cl 3p"], [15.5, 85.0, 4, "98% F 2p"], [15.7, 83.6, 3, "97% F 2p"], [16.1, 77.9, 3, "87% F 2p"], [16.8, 71.8, 2, "70% F 2p, 27% Mo 4d"], [16.9, 79.9, 4, "82% F 2p"], [17.3, 76.8, 2, "75% F 2p, 22% Mo 4d"], [25.3, 16.1, 2, "91% Cl 3s"], [36.5, 108.4, 5, "91% F 2s"], [37.0, 107.3, 1, "90% F 2s"], [48.1, 50.5, 3, "96% Mo 4p", "DFT's"], [49.7, 50.3, 3, "97% Mo 4p", "DFT's"], [75.9, 33.2, 2, "98% Mo 4s", "DFT's"], [674.4, 1012.9, 6, "100% F 1s", "DFT's"]], "BEB_cross_section_Å²": {"10 eV": 0.0123, "12 eV": 0.182, "15 eV": 0.826, "20 eV": 2.92, "30 eV": 6.38, "50 eV": 9.64, "70 eV": 10.8, "100 eV": 11.1, "200 eV": 9.63, "500 eV": 6.09, "1000 eV": 3.81}, "its_peak": {"eV": 94, "Å²": 11.1}, "BEB_rate_coefficient_for_Maxwellian_electrons_m³_per_s": {"kT = 2 eV": 1.4e-16, "kT = 3 eV": 1.3e-15, "kT = 5 eV": 1e-14, "kT = 10 eV": 6.2e-14}, "agreement": "Its first level, at 9.84 eV, is within 1% of ωB97M-V's vertical ionisation energy without its spin–orbit shift. Its peak is 19% above that on Hartree–Fock's levels, and its rate at kT = 3 eV is 24% above theirs."}, "in_ωB97M-V": {"dipole_moment_D": 0.76, "mean_polarisability_Å³": 7.88}, "atoms_in_ωB97X-D3(BJ)_Å": "Mo 0.000 0.000 0.000; F -0.182 -1.219 -1.371; F -1.557 0.903 0.394; F 0.857 -0.674 1.486; Cl 1.387 1.565 -0.807", "notes_on_the_results": {"doubts": ["CCSD(T) is unsure, since its triples move it by 0.62 eV for the vertical ionisation energy."]}, "run_times": ["ωB97X-D3(BJ) relaxations of a neutral species, with its vibrations, and its single points in four functionals and with spin–orbit coupling, and its ions at that structure, its Hartree–Fock orbitals and its dipole in small fields, in PySCF (5 atoms): 948 s on 4 vCPUs (AMD EPYC).", "ωB97X-D3(BJ) single points of a neutral and its cation, with the neutral's Hartree–Fock orbitals and G0W0 levels, in PySCF (5 atoms): 110 s on 4 vCPUs (Intel Xeon)."]}